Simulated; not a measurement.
{"property": "core-level binding energies and their shifts (XPS)", "surface": "Ru(0001), with a quarter layer of O in hcp hollows (2×2)", "species": "CF (carbon monofluoride), after a reaction on the surface. It is split into CO (with O from the slab, bonded to the surface's Ru) and F (bonded to the surface's Ru). Within the adsorbate 1 C–F bond opened. Within the slab 3 Ru–O bonds opened.", "structure_from": "r²SCAN+rVV10 in our DFT code relaxed it, after a search with a learned potential. That search was for the whole adsorbate and met this product on the way, so other products may lie lower, and the barrier to it wasn't calculated. In that functional it lies at -5.63 eV from the clean slab and the free adsorbate.", "series": ["Core levels of the products of the adsorption of CFx on Ru(0001), with a quarter layer of O in hcp hollows (2×2), changing the number of F", "Core levels of the products of the adsorption of CF on the metals, nitrides and oxides that meet in selective deposition, changing the surface", "Core levels of the products of the adsorption of CF on Ru(0001), changing how the surface is ended"], "slab": "The slab was cut from the bulk crystal, with 4 atomic layers. The lowest 2 are held at the bulk's places. Here its cell has 64 Ru, 4 O, C and F in all, on 1.01 nm², which makes 0.99 of the added species per nm².", "definition": "A binding energy is the energy that takes one electron out of that atom's core shell, with the other electrons relaxed and the nuclei held, as in the main line of an X-ray photoelectron spectrum (XPS). It counts from the Fermi level. For a shift from a gas, the clean face's work function is added. A shift is this line less the other, so that a positive one is a higher binding energy. Its initial-state part is the change in the depth of the shell's Kohn–Sham level without a hole, and its final-state part is the rest, which is negative where the hole is better screened. Satellites, multiplets and vibrations are left out.", "method": "Plane-wave PAW DFT in VASP 6.6.1, in r²SCAN, RPBE and PBEsol, all on that one structure, with a cutoff of 450 eV, real-space projectors, Gaussian smearing of 0.15 eV, a shifted 3×3 mesh, and the Coulomb kernel cut off across the vacuum. The PAW files are Ru, O, C and F. Each energy is the difference of two self-consistent total energies, with and without the hole (ΔSCF). The hole is spherical and has no spin, and the rest of the core is frozen. The runs have no spin. The electron goes to the Fermi level. Our own classical correction, for a charge and its mirror image with the calculated dipole, takes out the repulsion of the hole's periodic images. Charges are Bader's, from critic2, and count the hole's own. They're only a rough guide to a shift, since a hole makes its atom's basin swell, and the border between two atoms of one element moves easily. So a species' gain of Bader electrons overstates what the hole draws from the slab, most of all where its atom is bonded to the surface. A bond here is a distance within about 0.4 Å of the sum of two covalent radii.", "scale": "The calculation gives only differences, so each functional is made to match one measured line of each element, which no shift depends on: F 1s at 694.31 eV in HF gas (as given by Beach, 1985); C 1s at 290.84 eV in CH4 gas (as given by Wang and Chong, 2025); Ru 3d5/2 at 280 eV from the Fermi level in ruthenium (as given by the X-Ray Data Booklet); O 1s at 539.9 eV in H2O gas (as given by Ozaki et al., 2016).", "known_errors": "Our lab check was on faces of metals, clean and with atoms or small molecules. r²SCAN missed 19 measured shifts of the substrate's own top atoms by 0.07 eV on average, or 20% of their mean size (RPBE by 0.06 eV and PBEsol by 0.06 eV), and by 0.1 at most, and had the right sign in 15 of the 15 of 0.2 eV or more. It missed 34 binding energies by 0.20 eV on average, or 0.05% (RPBE by 0.26 eV and PBEsol by 0.27 eV), and by 0.7 at most. In a change of those from one species or surface to another it missed by 0.29 eV, or 23% of the changes' mean size. That met our own marks. It had no case like this one, with such a species on this sort of substrate, so these values' errors may be larger. On the molecules by which we chose the PAW files, r²SCAN's shifts differed on average from those of all-electron PySCF, whose whole core relaxes, by 0.03 eV for F (3%; 8 molecules; 0.01 eV in the final-state part alone), 0.05 eV for C (1%; 10 molecules; 0.03 eV in the final-state part alone), 0.34 eV for Ru (5%; 3 molecules; 0.07 eV in the final-state part alone) and 0.03 eV for O (2%; 8 molecules; 0.05 eV in the final-state part alone). In tests on Al, Cu or Ru, a line moved by 0.02 eV on average and 0.07 at most with the holes twice as far apart, at the same coverage (6 holes, in PBEsol); by 0.01 eV on average and 0.02 at most with a finer k-mesh (6 holes, in PBEsol); by 0.04 eV on average and 0.14 at most with a cutoff of 600 eV and exact projectors (6 holes, in r²SCAN). At the top of a tall species the holes' distance moved one by 0.11 eV. No thicker slab of a metal was tested. No shift of a surface species from a free molecule was checked against measurements, and such a one also has the error of the face's vacuum level. The lines are for this coverage, and include the field of the species in the other cells. In three PBEsol tests outside metals, a quarter of the coverage moved a line by 0.14 to 0.37 eV, or 14 to 27% of the species' change to the vacuum level. A line also depends on its structure: bonds 0.02 Å shorter moved one molecule's Hf 4f by 0.22 eV.", "substrate": {"about": "Its own lines are of a hole in a supercell of 96 atoms of the bulk crystal, at the slab's calculated lattice. The scales' crystals have lattices of their own, so even a pure metal's line can differ a little from the one that sets its scale.", "binding_energy_eV": {"Ru 3d5/2": {"r²SCAN": 279.99, "RPBE": 280.0, "PBEsol": 279.99}}, "clean_face's_work_function_eV": {"r²SCAN": 5.21, "RPBE": 5.02, "PBEsol": 5.3}, "work_function_with_the_species_in_r²SCAN_eV": 5.57}, "lines": [{"line": "F 1s", "atom": "F1", "which_is": "F, bonded to 3 Ru of the surface", "atoms_like_it_with_itself": 1, "bond_lengths_ang": {"surface Ru": [2.23, 2.25, 2.28]}, "height_over_the_clean_face's_outermost_heavy_atom_ang": 0.4, "binding_energy_eV": {"r²SCAN": 683.04, "RPBE": 683.08, "PBEsol": 683.19}, "shifts": [{"from": "free HF's F bonded to H", "eV": {"r²SCAN": -6.06, "RPBE": -6.21, "PBEsol": -5.81}, "initial-state_part_in_r²SCAN_eV": -0.01, "final-state_part_in_r²SCAN_eV": -6.05}], "in_r²SCAN": {"bader_charge_without_and_with_the_hole_e": [-0.66, -0.05], "species'_gain_of_bader_electrons_with_the_hole": 0.41, "correction_for_the_hole's_images_already_included_eV": -0.01}}, {"line": "C 1s", "atom": "C2", "which_is": "C, bonded to O and Ru of the surface", "atoms_like_it_with_itself": 1, "bond_lengths_ang": {"surface O": [1.15], "surface Ru": [1.89]}, "height_over_the_clean_face's_outermost_heavy_atom_ang": 0.8, "binding_energy_eV": {"r²SCAN": 285.59, "RPBE": 285.44, "PBEsol": 285.64}, "shifts": [{"from": "free CH4's C bonded to 4 H", "eV": {"r²SCAN": -0.04, "RPBE": -0.38, "PBEsol": 0.11}, "initial-state_part_in_r²SCAN_eV": 4.1, "final-state_part_in_r²SCAN_eV": -4.14}], "in_r²SCAN": {"bader_charge_without_and_with_the_hole_e": [0.93, 0.25], "species'_gain_of_bader_electrons_with_the_hole": 1.69, "correction_for_the_hole's_images_already_included_eV": 0.0}}, {"line": "Ru 3d5/2", "atom": "Ru3", "which_is": "surface Ru bonded to 9 Ru, and to F of the species", "atoms_like_it_with_itself": 3, "bond_lengths_ang": {"Ru": "2.56 to 2.75", "species F": [2.28]}, "height_over_the_clean_face's_outermost_heavy_atom_ang": -1.2, "binding_energy_eV": {"r²SCAN": 279.86, "RPBE": 279.85, "PBEsol": 279.87}, "shifts": [{"from": "the substrate's own line", "eV": {"r²SCAN": -0.14, "RPBE": -0.14, "PBEsol": -0.12}, "initial-state_part_in_r²SCAN_eV": -0.09, "final-state_part_in_r²SCAN_eV": -0.05}], "in_r²SCAN": {"bader_charge_without_and_with_the_hole_e": [0.14, -0.15], "range_of_the_like_atoms'_initial-state_shifts_from_this_one_eV": [-0.18, 0.0], "correction_for_the_hole's_images_already_included_eV": 0.0}}, {"line": "O 1s", "atom": "O4", "which_is": "surface O bonded to C of the species", "atoms_like_it_with_itself": 1, "bond_lengths_ang": {"species C": [1.15]}, "height_over_the_clean_face's_outermost_heavy_atom_ang": 1.9, "binding_energy_eV": {"r²SCAN": 531.78, "RPBE": 531.77, "PBEsol": 531.83}, "in_r²SCAN": {"bader_charge_without_and_with_the_hole_e": [-1.13, -0.71], "correction_for_the_hole's_images_already_included_eV": -0.02}}, {"line": "Ru 3d5/2", "atom": "Ru5", "which_is": "surface Ru bonded to 9 Ru, and to C of the species", "atoms_like_it_with_itself": 1, "bond_lengths_ang": {"Ru": "2.64 to 2.74", "species C": [1.89]}, "height_over_the_clean_face's_outermost_heavy_atom_ang": -1.1, "binding_energy_eV": {"r²SCAN": 279.84, "RPBE": 279.85, "PBEsol": 279.83}, "shifts": [{"from": "the substrate's own line", "eV": {"r²SCAN": -0.16, "RPBE": -0.15, "PBEsol": -0.17}, "initial-state_part_in_r²SCAN_eV": -0.32, "final-state_part_in_r²SCAN_eV": 0.16}], "in_r²SCAN": {"bader_charge_without_and_with_the_hole_e": [0.09, -0.22], "correction_for_the_hole's_images_already_included_eV": 0.0}}], "agreement_of_the_functionals": {"shifts_whose_sign_they_agree_on": 3, "shifts_whose_sign_they_disagree_on": 1, "their_mean_span": "0.23 eV, or 14% of the shifts' mean size"}, "clean_face's_top_atoms'_binding_energies_in_r²SCAN_eV": ["O bonded to 3 Ru, 0.0 Å deep: 530.12", "Ru bonded to O and 9 Ru, 1.1 Å deep: 280.10", "Ru bonded to 9 Ru, 1.2 Å deep: 279.49", "Ru bonded to 12 Ru, 3.2 Å deep: 280.20"], "structure": {"about": "In Å, with z along the outward normal. The atoms with lines are numbered, and the rest of the species and the slab's nearest atoms follow.", "cell_ang": [[10.788, 0.0, 0.0], [-5.394, 9.343, 0.0], [0.0, 0.0, 20.0]], "atoms": ["F1 0.00 0.00 0.00", "C2 -1.34 -3.76 0.33", "Ru3 -1.37 0.79 -1.64", "O4 -1.30 -3.72 1.47", "Ru5 -1.39 -3.85 -1.56", "Ru 1.26 0.75 -1.68", "Ru 0.02 -1.55 -1.64", "Ru -2.72 1.56 -3.67", "Ru -0.05 1.57 -3.70", "Ru -1.38 -0.79 -3.70", "Ru -2.64 3.06 -1.58", "Ru -0.11 3.09 -1.59", "Ru -0.01 -3.12 -3.68", "Ru -1.38 -5.47 -3.67", "Ru -2.76 -3.11 -3.71", "Ru -4.05 0.75 -1.66", "Ru -2.79 -1.57 -1.65", "Ru -4.09 -3.81 -1.59", "Ru 1.33 -3.80 -1.58", "Ru -2.65 -6.28 -1.56", "Ru -0.10 -6.28 -1.57", "O -4.05 3.88 -0.46", "O 1.31 3.89 -0.45", "Ru 2.62 -1.61 -1.59"]}, "run_times": ["the ground state of a slab in VASP, in PBEsol and then RPBE and then r²SCAN (70 atoms): 1,354 s on 16 vCPUs (AMD EPYC).", "a core hole of a slab in VASP, in PBEsol and then RPBE and then r²SCAN, 5 runs (70 atoms): 1,288 to 2,692 s each on 16 vCPUs (AMD EPYC, Intel Xeon)."]}